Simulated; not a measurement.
{"title": "Selective deposition: the packing of a layer of IMe [1,3-dimethylimidazol-2-ylidene] on bare Ru(0001)", "series": [{"series": "Selective deposition: a layer of IMe [1,3-dimethylimidazol-2-ylidene] on each surface", "what_changes": "the surface"}, {"series": "Selective deposition: a layer of each inhibitor on bare Ru(0001)", "what_changes": "the inhibitor"}], "layer": "a layer of C₅H₇N₂ from IMe, held by C–Ru bonds", "equation": "IMe → C₅H₇N₂* + ½ H₂", "notation": "A star marks what is bound to the surface.", "method": {"slab": "The slab was cut from the bulk crystal, with 4 atomic layers. The lowest 2 are held at the bulk's places. Its pattern was then repeated in a wider cell. For this record DFT relaxed all but the 50 held atoms of the slab's 100 (Ru₁₀₀), in a periodic cell of 13.49 by 13.49 Å at 120° (1.57 nm²) that is 25 Å high.", "dft": "Plane-wave PAW DFT, with a cutoff of 510 eV (around which the plane waves fade out), a 2×2 mesh of k-points shifted from Γ by 0.5 and 0.5 of a step, Gaussian smearing of 0.2 eV and a dipole correction. Each gas is one molecule in a box, at the same cutoff. Structures were converged on r²SCAN+rVV10's own forces, nearly always to 0.04 eV/Å, and to 0.1 unless a doubt says otherwise, by our optimiser, in which a learned potential only chooses the next point. Each energy is then a single point with a search for lower electronic states, magnetic ones included. The values in optB88-vdW, rev-vdW-DF2 and RPBE are such single points on r²SCAN+rVV10's structures, and not those methods' own minima or saddles. RPBE has no dispersion term, so can put a state that dispersion binds, as it does a large adsorbed molecule, far too high.", "form": "Its form is the product of a first reaction on the clean face: scission of one of its C–H bonds. Our rule on r²SCAN+rVV10's rates picked it as the likeliest to last, of the forms that were calculated. The hydrogen that it leaves on the face is taken to go as H₂, with no barrier calculated. The fragment may well go on to lose more, which this layer leaves out.", "search": "Molecules were added one at a time, from 693 starts in all, which the potential PET-MAD (PET-MAD-S 1.6, learned from r²SCAN without spin), with D3(BJ) added, relaxed and ranked. The molecules could change their sites, and evenly spaced starts were tried too. The best were also annealed from 450 K with a second learned potential. At each listed coverage DFT took a few steps from the best few of each search, and relaxed the lowest. A lower packing may exist."}, "known_errors": ["This method's transition states missed our check against measurements: r²SCAN+rVV10 put 18 of 19, mostly of small molecules on silicon and metals, lower against the gas than experiments do, and was off by 0.38 eV on average (76% of their mean size, or 3.7 decades in a rate at 250 °C), and rev-vdW-DF2 by 0.30 eV (59%). A second check judged r²SCAN+rVV10's mean errors by pass marks that we fixed beforehand. Its measurements are mostly of small molecules, and its desorptions mostly of weakly bound ones, near 200 K. The 55 free-energy barriers to desorption from metals were 22% off, mostly too high, which passes, but is no better than guessing one value for all (rev-vdW-DF2 was 30% off, mostly too low, and misses). Without Au and Ag r²SCAN+rVV10's error is 32%, which would miss. The 31 on bare oxides and graphite were 18% off, which passes (rev-vdW-DF2 was 29% off, and misses). The 20 prefactors of desorption were 1.5 decades off, mostly too high, which only just passes, but is no better than guessing one value for all. The 16 free-energy barriers to a first reaction on metals were 26% off, mostly too low, which misses (rev-vdW-DF2 was 26% off, mostly too low, and misses). The 14 free-energy barriers to a layer's decomposition on metals were 51% off, mostly too high, which misses, and is no better than guessing one value for all (rev-vdW-DF2 was 50% off, and misses). The worst was four times too high, in a perfect layer that left its fragments no free site, and 3 more layers gave no value. The 10 chances that a precursor reacts at a collision were 4.2 decades off, too high in 8, which misses, and is no better than guessing one value for all (rev-vdW-DF2 was 4.0 decades off, too high in 8, and misses). About half of those references are our estimates from the dose that saturates a face, whereas the calculation is for its best site. The 12 chances that H₂ or CH₄ reacts at a collision with a metal were 1.6 decades off, too high in 12, which passes (rev-vdW-DF2 was 1.0 decades off, too high in 10, and passes). The 43 full layers' densities were 27% off, which misses. On metals the outcome was right for 42 of 43 molecules that react on heating, and 18 of 27 that leave whole, which misses. Another 5 of its slowest cases hadn't ended. No rate was checked for a precursor of Mo, Ru or Hf, on a native oxide, or for any precursor on a layer.", "Of 30 random early layers that were searched again, twice as hard and from another seed, 28 (nine on conductors) were compared in r²SCAN+rVV10, as the other two had since been given another form. The full layer's count changed in 10 (36%), by one molecule in seven and by two in three, so its density is rough. At the same coverage the mean energy of adding moved by 0.05 eV on average (4% of its mean size), either way. The first molecule's moved by over 0.1 eV in five, and by 0.69 eV (32%) at most.", "Every molecule takes one form, that of the first on the clean face, and counts only if it lies about as close to the face as that. Later reactions, such as further bonds to the face or cross-links, are left out, as are the barriers to adding each molecule. The cell holds a whole number of molecules, so the density comes in steps of 0.63 per nm². A real layer has disorder and gaps that so small a cell can't show.", "Energies are electronic ones, extrapolated to no smearing, with no zero-point, thermal or entropy terms and no spin–orbit coupling. They hold for this slab and coverage, and the slab's size wasn't varied for this case.", "These are calculated steps on ideal slabs, and no forecast of whether or where a film grows, even where the methods agree. A rule that we built on such steps called 22 of 50 published cases of selective deposition rightly (44%), where always saying “no selectivity” gets 25."], "coverages": {"about": "An energy of adding is the equation's, for each molecule that was added since the row before, and is negative where that is favourable. Heights are those of each molecule's top atom above the clean face's four highest heavy atoms. The hidden share and the widest opening (a circle's diameter) are of the molecules' van der Waals spheres, seen from straight above. The spacing is the mean distance to the nearest molecule's foot. Charges are Bader's, for each molecule's largest fragment. All but the energies are r²SCAN+rVV10's.", "in_order": [{"molecules": 0, "per_nm2": 0.0, "dipole_e_Å": 0.04, "work_function_eV": 5.14}, {"molecules": 1, "per_nm2": 0.6, "energy_of_adding_eV": {"r²SCAN+rVV10": -2.67, "rev-vdW-DF2": -2.42, "optB88-vdW": -2.41, "RPBE": -1.07}, "bonds_to_the_face": {"C–Ru": {"for_each_molecule": 2.0, "mean_Å": 2.09}}, "heights_Å": [5.3], "spacing_Å": 13.5, "hidden_share": 0.19, "widest_opening_Å": 9.2, "charge_e": -0.17, "dipole_e_Å": 0.93, "work_function_eV": 4.12}, {"molecules": 2, "per_nm2": 1.3, "bonds_to_the_face": {"C–Ru": {"for_each_molecule": 2.0, "mean_Å": 2.09}}, "heights_Å": [5.2, 5.2], "spacing_Å": 5.1, "hidden_share": 0.37, "widest_opening_Å": 6.4, "charge_e": -0.22, "dipole_e_Å": 1.54, "work_function_eV": 3.41}, {"molecules": 3, "per_nm2": 1.9, "bonds_to_the_face": {"C–Ru": {"for_each_molecule": 2.0, "mean_Å": 2.09}}, "heights_Å": [5.3, 5.3, 5.3], "spacing_Å": 5.0, "hidden_share": 0.56, "widest_opening_Å": 5.3, "charge_e": -0.28, "dipole_e_Å": 2.01, "work_function_eV": 2.85}, {"molecules": 4, "per_nm2": 2.5, "bonds_to_the_face": {"C–Ru": {"for_each_molecule": 2.0, "mean_Å": 2.09}}, "heights_Å": [5.3, 5.3, 5.3, 5.3], "spacing_Å": 5.4, "hidden_share": 0.75, "widest_opening_Å": 4.0, "charge_e": -0.31, "dipole_e_Å": 2.33, "work_function_eV": 2.47}, {"molecules": 5, "per_nm2": 3.2, "bonds_to_the_face": {"C–Ru": {"for_each_molecule": 2.0, "mean_Å": 2.09}}, "heights_Å": [5.3, 5.3, 5.3, 5.3, 5.4], "spacing_Å": 4.1, "hidden_share": 0.88, "widest_opening_Å": 1.9, "charge_e": -0.33, "dipole_e_Å": 2.6, "work_function_eV": 2.15}, {"molecules": 6, "per_nm2": 3.8, "is": "the full layer", "bonds_to_the_face": {"C–Ru": {"for_each_molecule": 2.2, "mean_Å": 2.13}}, "heights_Å": [5.2, 5.2, 5.2, 5.3, 5.3, 5.4], "spacing_Å": 3.7, "hidden_share": 0.98, "widest_opening_Å": 0.9, "charge_e": -0.36, "dipole_e_Å": 2.77, "work_function_eV": 1.95}, {"molecules": 7, "per_nm2": 4.4, "is": "one more than the full layer", "bonds_to_the_face": {"C–Ru": {"for_each_molecule": 2.3, "mean_Å": 2.17}}, "heights_Å": [5.2, 5.3, 5.4, 5.4, 5.5, 5.5, 7.3], "spacing_Å": 3.7, "hidden_share": 1.0, "widest_opening_Å": 0.5, "charge_e": -0.36, "dipole_e_Å": 2.98, "work_function_eV": 1.71}]}, "full_layer": {"criterion": "By our own criterion the layer is full once further molecules would each gain over 2.0 eV less than the first, on average. That is, roughly and within bounds of our own, how much more weakly a molecule could bind and still be taken up and stay at 200 °C.", "molecules": 6, "per_nm2": 3.8, "count_by_each_method_among_the_listed_coverages": {"r²SCAN+rVV10": 6, "rev-vdW-DF2": 6, "optB88-vdW": 6, "RPBE": 5}}, "values": [{"quantity": "the energy of adding the first molecule", "eV": {"r²SCAN+rVV10": -2.67, "rev-vdW-DF2": -2.42, "optB88-vdW": -2.41, "RPBE": -1.07}, "agreement": "The slab's 3 methods with dispersion agree on the sign, and span 0.26 eV, or 10% of r²SCAN+rVV10's value. RPBE, without dispersion, has the same sign as r²SCAN+rVV10."}, {"quantity": "the mean energy of adding a molecule, up to the full layer", "eV": {"r²SCAN+rVV10": -2.12, "rev-vdW-DF2": -1.87, "optB88-vdW": -1.89, "RPBE": 0.05}, "agreement": "The slab's 3 methods with dispersion agree on the sign, and span 0.25 eV, or 12% of r²SCAN+rVV10's value. RPBE, without dispersion, has the opposite sign to r²SCAN+rVV10."}], "notes": ["On a 3×3 mesh of k-points, r²SCAN+rVV10 moves the first molecule's energy by +0.01 eV (0%).", "On a 3×3 mesh of k-points, r²SCAN+rVV10 moves the full layer's mean energy by +0.01 eV (1%).", "rev-vdW-DF2's values are less sure, since the program warned of the cell with 7 molecules (density in vacuum).", "RPBE's values are less sure, since the program warned of the cell with 7 molecules (density in vacuum)."], "structure": {"about": "The full layer as r²SCAN+rVV10 relaxed it, in Å, without the hydrogens on carbon. The vacuum lies along +z.", "cell_in_the_plane": [[13.49, 0.0], [-6.74, 11.68]], "molecules": ["C 12.79 0.14 14.25; N 13.30 1.28 15.01; C 13.46 1.26 16.38; C 13.89 2.49 16.75; N 14.00 3.24 15.59; C 14.39 4.62 15.64; C 13.63 2.51 14.47", "C 11.78 7.76 14.19; N 11.55 6.59 14.98; C 11.24 6.58 16.31; C 10.99 5.28 16.62; N 11.17 4.55 15.47; C 10.85 3.16 15.42; C 11.53 5.36 14.41", "C -5.12 7.48 14.39; N -4.84 8.74 15.07; C -4.96 8.93 16.42; C -4.60 10.21 16.68; N -4.25 10.78 15.48; C -3.78 12.13 15.36; C -4.39 9.88 14.43", "C 2.82 12.33 14.43; N 2.58 11.04 15.05; C 2.87 10.81 16.37; C 2.51 9.54 16.63; N 2.00 9.02 15.47; C 1.56 7.64 15.46; C 2.02 9.95 14.44", "C 5.67 -1.20 14.53; N 6.12 0.04 15.13; C 6.13 0.27 16.48; C 6.55 1.55 16.66; N 6.80 2.06 15.40; C 7.27 3.41 15.21; C 6.54 1.12 14.42", "C 5.15 8.09 14.40; N 4.82 6.84 15.09; C 4.93 6.67 16.45; C 4.52 5.41 16.73; N 4.17 4.84 15.52; C 3.75 3.46 15.40; C 4.36 5.71 14.47"], "atoms_of_the_face_that_they_are_bonded_to": "Ru 12.17 0.71 12.30; Ru 9.46 0.77 12.33; Ru 6.74 0.88 12.38; Ru 0.04 3.04 12.49; Ru 4.08 5.45 12.46; Ru -1.39 5.35 12.41; Ru 8.13 7.74 12.31; Ru 5.39 7.81 12.31; Ru -0.04 7.78 12.30; Ru -2.64 7.79 12.30; Ru 1.42 10.05 12.42; Ru -1.30 10.22 12.39; Ru -4.06 10.11 12.42"}, "run_times": ["search for a layer's packing with the learned potential PET-MAD and D3(BJ), 7 runs (114 to 198 atoms): 195 to 830 s each on 32 vCPUs (AMD EPYC, Intel Xeon).", "r²SCAN+rVV10 relaxation, with the learned potential PET-MAD choosing the steps, 3 runs (100 to 170 atoms): 84 to 612 s each on 16 vCPUs (AMD EPYC, Intel Xeon).", "r²SCAN+rVV10 single point, with a search for lower electronic states, 10 runs (100 to 198 atoms): 1,199 to 4,077 s each on 16 vCPUs (AMD EPYC, Intel Xeon).", "anneals by molecular dynamics, and relaxations with a learned potential, and not DFT, 7 runs (114 to 198 atoms): 101 to 200 s each on one shared H100.", "r²SCAN+rVV10 start of a relaxation, with the learned potential PET-MAD choosing the steps, 33 runs (114 to 198 atoms): 152 to 1,070 s each on 16 vCPUs (AMD EPYC, Intel Xeon).", "r²SCAN+rVV10 relaxation of a molecule in the DFT code, with the learned potential PET-MAD choosing the steps, 2 runs (2 to 15 atoms): 13 to 38 s each on 8 vCPUs (AMD EPYC, Intel Xeon).", "r²SCAN+rVV10 single point of a molecule in the DFT code, with a search for lower electronic states, 2 runs (2 to 15 atoms): 14 to 89 s each on 8 vCPUs (AMD EPYC, Intel Xeon).", "search for a layer's weakest molecule with the learned potential PET-MAD and D3(BJ) (184 atoms): 172 s on 16 vCPUs (AMD EPYC).", "rev-vdW-DF2 single point, with a search for lower electronic states, 9 runs (100 to 198 atoms): 384 to 2,621 s each on 16 vCPUs (AMD EPYC, Intel Xeon).", "optB88-vdW single point, with a search for lower electronic states, 9 runs (100 to 198 atoms): 558 to 2,393 s each on 16 vCPUs (AMD EPYC, Intel Xeon).", "RPBE single point, with a search for lower electronic states, 9 runs (100 to 198 atoms): 387 to 1,614 s each on 16 vCPUs (AMD EPYC, Intel Xeon).", "rev-vdW-DF2 single point of a molecule in the DFT code, with a search for lower electronic states, 2 runs (2 to 15 atoms): 14 to 24 s each on 8 vCPUs (AMD EPYC).", "optB88-vdW single point of a molecule in the DFT code, with a search for lower electronic states, 2 runs (2 to 15 atoms): 14 to 25 s each on 8 vCPUs (AMD EPYC).", "RPBE single point of a molecule in the DFT code, with a search for lower electronic states, 2 runs (2 to 15 atoms): 7 to 17 s each on 8 vCPUs (AMD EPYC).", "r²SCAN+rVV10 single point, with a search for lower electronic states, 3 runs (100 to 184 atoms): 806 to 1,611 s each on 32 vCPUs (AMD EPYC, Intel Xeon)."]}